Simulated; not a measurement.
{"formula": "Tl2Cd2(SO4)3", "space_group": "P2_13", "property": "relaxed structure and ground state", "method": {"name": "HSEsol", "program": "dft", "in_general": "The crystal is relaxed with density functional theory in a plane-wave PAW code, using HSEsol, a hybrid of PBEsol with a quarter of exact exchange at short range, with spin. DFT starts from a learned potential's guess (PET-MAD or PET-OMat) where that lies near the starting structure, and from the starting structure too where the guess goes far. A few collinear magnetic orders are tried wherever a moment survives, and the relaxation keeps the starting symmetry unless such an order lowers it. All this is at 0 K, for perfectly ordered crystals, without zero-point energy, spin–orbit coupling, a Hubbard U or long-range dispersion forces. Here r²SCAN relaxes each crystal first and searches its magnetic orders. HSEsol then relaxes it again on a coarser k-mesh, and its energy is corrected to the usual mesh by the change that r²SCAN shows between the two. In HSE06, where we tested it, that leaves an error of about 2 meV per atom in an insulator, and up to 20 in a metal. Where both functionals give a crystal no moments and a gap of over 0.15 eV, and r²SCAN shows that the coarser mesh displaces its structure, that is corrected in the same way.", "caveats": ["Spin–orbit coupling, which is left out, may narrow this gap. In our tests on 202 insulators with thallium, pooled over methods from PBE and r²SCAN to hybrids and G₀W₀, it took 0.15 eV off the gap in the median, and up to 1.0.", "HSEsol keeps HSE06's screening length, which HSE06's authors chose partly by its agreement with 13 solids' measured band gaps, and this crystal may have been among them."]}, "structure": {"cell": {"a": 10.371}, "sites": [["Tl", "4a", 0.0526, 0.0526, 0.0526], ["Tl", "4a", 0.8187, 0.8187, 0.8187], ["Cd", "4a", 0.3304, 0.3304, 0.3304], ["Cd", "4a", 0.5882, 0.5882, 0.5882], ["S", "12b", 0.0136, 0.2244, 0.375], ["O", "12b", -0.0049, 0.5919, 0.1763], ["O", "12b", 0.0118, 0.07, 0.7386], ["O", "12b", 0.0303, 0.815, 0.2237], ["O", "12b", 0.0864, 0.8531, 0.7529]], "relaxed_in": "HSEsol", "starting_structure": "a measured one from the Crystallography Open Database", "before_relaxation": {"space_group": "P2_13", "cell": {"a": 10.421}, "sites": [["Tl", "4a", 0.0518, 0.0518, 0.0518], ["Tl", "4a", 0.8175, 0.8175, 0.8175], ["Cd", "4a", 0.3322, 0.3322, 0.3322], ["Cd", "4a", 0.5896, 0.5896, 0.5896], ["S", "12b", 0.0141, 0.2222, 0.3758], ["O", "12b", 0.0001, 0.5958, 0.1732], ["O", "12b", 0.0121, 0.061, 0.741], ["O", "12b", 0.038, 0.8161, 0.218], ["O", "12b", 0.0981, 0.8553, 0.747]]}}, "values": {"volume_Å3_per_atom": 14.68, "density_g_per_cm3": 5.49, "formation_energy_eV_per_atom": -1.463, "band_gap_eV": 5.99, "least_direct_gap_eV": 6.03, "magnetic_order": "none"}, "measured": ["Measured at 295 K: a = 10.421 Å (Guelylah et al., Acta Crystallographica C, 1996; COD 2005699). The relaxed volume is 1.4% smaller. In the measured cell, the relaxed fractional coordinates put every atom within 0.14 Å of its measured place."], "notes_on_the_results": {"notes": ["Relaxed Tl₂Cd₂(SO₄)₃: space group P2_13, 76 atoms in the primitive cell, 14.68 Å³ per atom, 5.49 g/cm³", "Neighbours: Tl1 has 9 O (3 at 2.88, 3 at 3.05 and 3 at 3.29 Å) [6 more O at 3.68 to 3.75 Å]. Tl2 has 15 O at 2.88 to 3.48 Å. Cd1 and Cd2 have 6 O at 2.24 to 2.27 Å [CdO₆ octahedron, angles 82 to 100°]. S has 4 O (1 at 1.46, 2 at 1.47 and 1 at 1.48 Å). O1 and O4 have 1 S at 1.47 to 1.48 Å, 1 Cd at 2.24 to 2.25 Å (S–O–Cd 127 to 140°) and 1 Tl at 2.88 Å. O2 has 1 S at 1.47 Å, 1 Cd at 2.26 Å (S–O–Cd 155°) and 3 Tl (1 at 3.18, 1 at 3.29 and 1 at 3.39 Å). O3 has 1 S at 1.46 Å, 1 Cd at 2.27 Å (S–O–Cd 165°) and 2 Tl at 3.05 and 3.33 Å. The shortest Tl–S distance is 3.52 Å and Tl–Cd 3.96 Å.", "Formation energy: −1.463 eV per atom, from hcp Tl (space group P6_3/mmc), hcp Cd (space group P6_3/mmc), orthorhombic S₈ (space group Fddd) and O₂ molecules.", "Magnetism: no moments.", "r²SCAN had relaxed the crystal to 14.84 Å³ per atom.", "Band gap (HSEsol): 5.99 eV, indirect, from a point near k = (0.17, 0.17, 0.06) to a point near k = (0.47, 0.45, 0.45). The least direct gap is 6.03 eV, at a point near k = (0.45, 0.42, 0.44). Spin–orbit coupling, which is left out, may narrow this gap. In our tests on 202 insulators with thallium, pooled over methods from PBE and r²SCAN to hybrids and G₀W₀, it took 0.15 eV off the gap in the median, and up to 1.0. On this structure r²SCAN's gap is 5.10 eV, and its least direct gap is 5.16 eV. Here k is in the reciprocal axes of the conventional cell."]}, "run_times": {"this_calculation": ["The learned potential PET-MAD, first guess at the structure, which DFT may not use (76 atoms): 19 s on 4 vCPUs (AMD EPYC).", "r²SCAN single point (76 atoms, 3×3×3 k-mesh, spin-polarised): 8 s on one H100 GPU.", "r²SCAN single point (76 atoms, 54 k-points): 50 s on 16 vCPUs (AMD EPYC).", "r²SCAN single point (76 atoms, 4 k-points): 23 s on 4 vCPUs (Intel Xeon).", "r²SCAN relaxation (76 atoms, 3×3×3 k-mesh, 9 steps): 27 min on 4 vCPUs (Intel Xeon Platinum 8488C).", "r²SCAN relaxation (76 atoms, 32 k-points, 2 steps): 6 s on one H100 GPU.", "HSEsol relaxation (76 atoms, 4 k-points, 12 steps): 20 min on 32 vCPUs (AMD EPYC).", "r²SCAN single point with band energies, 3 runs (76 atoms, 3×3×3 k-mesh): from 89 s (bands at 9 k-points) to 2.1 min (bands at 15 k-points) on 16 vCPUs, summing to 5.6 min.", "HSEsol single point with band energies (76 atoms, 4 k-points, bands at 3 k-points): 3.4 min on 32 vCPUs (AMD EPYC).", "Together these used 16 vCPU-hours and 14 s of an H100."]}}